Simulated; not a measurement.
{"material": "amorphous Y₀.₇Hf₀.₃O₁.₆₅ on monolayer MoSe₂", "family": "amorphous insulators on monolayer channels", "design": {"channel": "MoSe2", "host": "Y", "guest": "Hf", "share": 0.3, "nitrogen": 0}, "what": "one cell of amorphous Y₀.₇Hf₀.₃O₁.₆₅", "formula": "Hf11Y26O61", "method": "Quenched from the melt with the learned potential PET-MAD, which also gave the vibrations, and relaxed with its cell in r²SCAN (our DFT code). The gap with vibrations is from one snapshot, so its difference from the gap at rest is noisy. A gap is at Γ. It passes over one filled level for every 20 anions, and up to as many empty ones that are spread over fewer than ten atoms. The optical permittivity is from r²SCAN in VASP.", "check_against_measurements": {"summary": "This method failed its check, against 20 barriers for holes by photoemission on MoS₂ and WS₂ of one or more layers. A change of insulator was 1.31 eV off (root mean square), where 0.5 was allowed and predicting no change gives 1.28. The values were 1.0 eV off, and the worst, one each of TiO₂ and ZnO, 2.5 eV. Three changes of channel on silica were 0.95 eV off, against 0.57. Six conduction edges by internal photoemission were from 0.4 eV too low to 1.4 eV too high. These figures are from before hydrogen was tethered to the anions in the melt. The channel's gap, which the barrier for electrons subtracts, is unchecked, as are the density, the permittivity and the bonds.", "properties": {}}, "caveats": ["By our own rule, a cell is partly crystallised if its cations' strongest Bragg peak is over half a perfect crystal's. Glassy ones have 0.15 to 0.4 of it, and some lie between.", "The hybrid's gaps of these glasses can miss those of real films by about 2 eV either way. Silica's is 9.9 eV against a measured 8.9 (Afanas'ev and Stesmans, 2000)."], "quench_ps": 13.8, "partly_crystallised": false, "density_g_cm3": 6.019, "optical_permittivity_zz": 3.782, "gap_ev": {"r2scan": 4.559, "hse06": 5.565, "dielectric_dependent_pbe0": 6.439, "dielectric_dependent_pbe0_with_vibrations": 6.005}, "cations": {"Hf": {"anions_around": 6.0, "median_bond_angstrom": 2.09}, "Y": {"anions_around": 6.192, "median_bond_angstrom": 2.274}}, "largest_force_left_ev_angstrom": 0.033, "structure_from_learned_potential": {"lattice_angstrom": [[11.296, 0.0, 0.0], [0.0, 11.296, 0.0], [0.0, 0.0, 11.296]], "sites_fractional": [["Hf", 0.6102, 0.5082, 0.3702], ["O", 0.7761, 0.877, 0.6035], ["O", 0.6018, 0.1235, 0.162], ["Y", 0.2294, 0.6504, 0.7823], ["Hf", 0.3358, 0.9622, 0.7671], ["Y", 0.3889, 0.3136, 0.2999], ["Y", 0.0229, 0.0583, 0.6904], ["Y", 0.826, 0.8586, 0.1764], ["O", 0.2511, 0.8373, 0.8568], ["O", 0.1719, 0.481, 0.4512], ["O", 0.1895, 0.621, 0.9712], ["Y", 0.3283, 0.0858, 0.5227], ["O", 0.8553, 0.5034, 0.9828], ["O", 0.1764, 0.4816, 0.7098], ["O", 0.468, 0.084, 0.6899], ["Y", 0.1206, 0.0586, 0.2711], ["Y", 0.0389, 0.5071, 0.591], ["O", 0.362, 0.2826, 0.6216], ["Hf", 0.929, 0.7767, 0.6302], ["Y", 0.52, 0.5207, 0.8303], ["O", 0.6924, 0.9275, 0.832], ["O", 0.2145, 0.219, 0.3146], ["O", 0.8961, 0.6251, 0.5194], ["O", 0.3999, 0.2671, 0.1105], ["Y", 0.5012, 0.7952, 0.1724], ["Hf", 0.8367, 0.2652, 0.4888], ["O", 0.0954, 0.73, 0.365], ["O", 0.3023, 0.7028, 0.1813], ["Y", 0.3836, 0.074, 0.0792], ["Hf", 0.6308, 0.9842, 0.6568], ["Hf", 0.5702, 0.035, 0.3265], ["O", 0.3156, 0.6914, 0.4504], ["Y", 0.8427, 0.7823, 0.8874], ["O", 0.5014, 0.9283, 0.0034], ["Hf", 0.5776, 0.3007, 0.0774], ["Hf", 0.1788, 0.8223, 0.4967], ["O", 0.9336, 0.0067, 0.269], ["Y", 0.7145, 0.5703, 0.109], ["O", 0.8759, 0.6765, 0.1593], ["O", 0.1912, 0.9932, 0.1032], ["Y", 0.9298, 0.316, 0.9622], ["O", 0.5624, 0.6254, 0.2385], ["O", 0.7353, 0.1231, 0.3772], ["O", 0.9194, 0.2941, 0.3353], ["O", 0.5371, 0.1983, 0.9272], ["Y", 0.3226, 0.4657, 0.5781], ["Y", 0.4725, 0.7502, 0.5616], ["O", 0.6527, 0.8942, 0.2548], ["O", 0.1081, 0.7086, 0.6306], ["O", 0.4945, 0.8573, 0.7366], ["O", 0.8316, 0.0089, 0.0478], ["O", 0.2139, 0.0702, 0.6827], ["Y", 0.7422, 0.5313, 0.638], ["O", 0.4701, 0.1672, 0.4131], ["Y", 0.3771, 0.2428, 0.8168], ["Y", 0.013, 0.5837, 0.0532], ["O", 0.0081, 0.8148, 0.0165], ["O", 0.2748, 0.4593, 0.2249], ["O", 0.7573, 0.2586, 0.0426], ["O", 0.5811, 0.3731, 0.2414], ["O", 0.6937, 0.3794, 0.4818], ["O", 0.5554, 0.9391, 0.4964], ["O", 0.5723, 0.4655, 0.0133], ["O", 0.3117, 0.0831, 0.8992], ["O", 0.9409, 0.1307, 0.5362], ["Y", 0.5568, 0.272, 0.5722], ["O", 0.9874, 0.1573, 0.8558], ["Hf", 0.2206, 0.6075, 0.3192], ["Hf", 0.5633, 0.7913, 0.8901], ["O", 0.2134, 0.9748, 0.4115], ["Y", 0.8262, 0.1655, 0.2057], ["O", 0.3978, 0.6142, 0.69], ["Y", 0.0885, 0.3512, 0.235], ["O", 0.361, 0.4243, 0.8843], ["O", 0.0058, 0.1868, 0.1193], ["O", 0.9557, 0.8922, 0.7764], ["Y", 0.6618, 0.0577, 0.9735], ["O", 0.3168, 0.8819, 0.5993], ["O", 0.7777, 0.5299, 0.3025], ["Y", 0.3427, 0.5204, 0.0517], ["O", 0.0208, 0.9062, 0.5413], ["O", 0.6009, 0.408, 0.7057], ["O", 0.6531, 0.6641, 0.801], ["O", 0.4562, 0.4327, 0.4398], ["O", 0.8894, 0.6525, 0.752], ["O", 0.8555, 0.8007, 0.3601], ["O", 0.0727, 0.4028, 0.0493], ["Hf", 0.9148, 0.6405, 0.3357], ["O", 0.6158, 0.6202, 0.5144], ["O", 0.7001, 0.1398, 0.614], ["Y", 0.0161, 0.0299, 0.9949], ["O", 0.8925, 0.3831, 0.6118], ["O", 0.0518, 0.5469, 0.2468], ["Y", 0.206, 0.8054, 0.0405], ["O", 0.69, 0.7634, 0.0304], ["O", 0.4476, 0.6784, 0.9656], ["Y", 0.8515, 0.9745, 0.446], ["O", 0.4258, 0.9666, 0.2434]]}, "structure_after_r2scan": {"lattice_angstrom": [[11.2, -0.06, -0.043], [-0.06, 11.291, -0.197], [-0.043, -0.197, 11.46]], "sites_fractional": [["Hf", 0.6109, 0.5112, 0.3677], ["O", 0.7782, 0.8868, 0.6024], ["O", 0.5903, 0.127, 0.1645], ["Y", 0.221, 0.6464, 0.779], ["Hf", 0.3382, 0.9546, 0.772], ["Y", 0.3932, 0.3122, 0.2957], ["Y", 0.0336, 0.0702, 0.6922], ["Y", 0.8277, 0.8617, 0.1784], ["O", 0.2488, 0.832, 0.8536], ["O", 0.1673, 0.4741, 0.4438], ["O", 0.1837, 0.6149, 0.9646], ["Y", 0.3494, 0.0711, 0.5285], ["O", 0.8623, 0.4889, 0.001], ["O", 0.1669, 0.478, 0.6995], ["O", 0.473, 0.0811, 0.6987], ["Y", 0.133, 0.0493, 0.2742], ["Y", 0.0342, 0.5111, 0.5783], ["O", 0.3635, 0.2745, 0.6142], ["Hf", 0.9281, 0.7843, 0.6373], ["Y", 0.5102, 0.5183, 0.8366], ["O", 0.6949, 0.9339, 0.8304], ["O", 0.2166, 0.2173, 0.3025], ["O", 0.8904, 0.6357, 0.5217], ["O", 0.3929, 0.2792, 0.101], ["Y", 0.4941, 0.7881, 0.1652], ["Hf", 0.8345, 0.2673, 0.4941], ["O", 0.091, 0.7278, 0.3724], ["O", 0.2927, 0.7097, 0.1882], ["Y", 0.3876, 0.0764, 0.0757], ["Hf", 0.6327, 0.99, 0.6564], ["Hf", 0.5675, 0.035, 0.3204], ["O", 0.3134, 0.6899, 0.4532], ["Y", 0.8524, 0.8087, 0.8955], ["O", 0.502, 0.9285, 0.0002], ["Hf", 0.5779, 0.3033, 0.0716], ["Hf", 0.177, 0.8218, 0.5019], ["O", 0.9394, 0.0118, 0.2709], ["Y", 0.7144, 0.5721, 0.1114], ["O", 0.8767, 0.6802, 0.1643], ["O", 0.1937, 0.9902, 0.1014], ["Y", 0.9367, 0.3092, 0.9743], ["O", 0.5665, 0.6303, 0.2404], ["O", 0.7366, 0.121, 0.3756], ["O", 0.9201, 0.2953, 0.3436], ["O", 0.5314, 0.1889, 0.932], ["Y", 0.317, 0.4556, 0.5752], ["Y", 0.47, 0.7423, 0.571], ["O", 0.6505, 0.896, 0.2442], ["O", 0.1036, 0.7097, 0.6313], ["O", 0.4965, 0.8567, 0.7378], ["O", 0.8415, 0.9971, 0.039], ["O", 0.2273, 0.076, 0.6881], ["Y", 0.7339, 0.5412, 0.6415], ["O", 0.4707, 0.1681, 0.4084], ["Y", 0.3735, 0.2266, 0.8052], ["Y", 0.0121, 0.5884, 0.0593], ["O", 0.0153, 0.8105, 0.0173], ["O", 0.2756, 0.4572, 0.232], ["O", 0.7567, 0.245, 0.0449], ["O", 0.5814, 0.3775, 0.2351], ["O", 0.6931, 0.3832, 0.4765], ["O", 0.5445, 0.9488, 0.4991], ["O", 0.5903, 0.4588, 0.0011], ["O", 0.3055, 0.0771, 0.9024], ["O", 0.9453, 0.1388, 0.5415], ["Y", 0.5574, 0.2799, 0.5656], ["O", 0.9999, 0.1624, 0.8616], ["Hf", 0.2217, 0.6102, 0.3172], ["Hf", 0.5679, 0.7896, 0.8877], ["O", 0.2175, 0.9717, 0.4188], ["Y", 0.8302, 0.168, 0.2119], ["O", 0.3885, 0.6072, 0.6889], ["Y", 0.0888, 0.3521, 0.2493], ["O", 0.3535, 0.4075, 0.871], ["O", 0.0041, 0.1937, 0.1203], ["O", 0.967, 0.9095, 0.7819], ["Y", 0.6642, 0.0571, 0.9787], ["O", 0.3156, 0.8774, 0.6064], ["O", 0.7785, 0.5314, 0.3015], ["Y", 0.2844, 0.4605, 0.0386], ["O", 0.0229, 0.9111, 0.5485], ["O", 0.5955, 0.4134, 0.703], ["O", 0.6377, 0.6595, 0.7858], ["O", 0.4564, 0.4318, 0.4393], ["O", 0.8813, 0.6716, 0.7596], ["O", 0.8531, 0.8076, 0.3597], ["O", 0.0977, 0.4035, 0.0536], ["Hf", 0.913, 0.6477, 0.3388], ["O", 0.6141, 0.6234, 0.5124], ["O", 0.7007, 0.1458, 0.6094], ["Y", 0.0296, 0.0307, 0.9919], ["O", 0.8867, 0.3929, 0.6119], ["O", 0.0498, 0.5484, 0.2465], ["Y", 0.215, 0.7992, 0.0362], ["O", 0.6976, 0.7613, 0.0218], ["O", 0.4506, 0.685, 0.9655], ["Y", 0.8573, 0.9802, 0.4492], ["O", 0.4206, 0.9652, 0.2379]]}, "run_times": ["r²SCAN and HSE06 on the channel in our DFT code, 2 runs (3 to 12 atoms): 10 to 58 s each on 16 vCPUs (AMD EPYC).", "melt, quench and vibrations of the glass with PET-MAD, 6 runs (98 atoms): 1,055 to 2,148 s each on 4 vCPUs (AMD EPYC, Intel Xeon).", "r²SCAN relaxation of the glass in our DFT code, 6 runs (98 atoms): 150 to 453 s each on 16 vCPUs (AMD EPYC, Intel Xeon).", "levels of the glass in our DFT code, once with HSE06 and twice with dielectric-dependent PBE0, 6 runs (98 atoms): 297 to 705 s each on 16 vCPUs (AMD EPYC, Intel Xeon).", "melt and quench of the film with PET-MAD, 16 runs (126 atoms): 687 to 2,467 s each on 4 vCPUs (AMD EPYC, Intel Xeon).", "relaxation of the sheet on the film with PET-MAD and D3, 16 runs (162 atoms): 299 to 613 s each on 4 vCPUs (AMD EPYC, Intel Xeon).", "r²SCAN+rVV10 relaxation of the stack in our DFT code, 16 runs (162 atoms): 86 to 252 s each on 16 vCPUs (AMD EPYC, Intel Xeon)."]}